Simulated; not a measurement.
{"formula": "Na3Y3TcO8", "space_group": "R-3m", "property": "refractive index and optical absorption", "method": {"name": "r²SCAN by independent particles, moved to HSE06's gap, without excitons, local fields, phonons or spin–orbit coupling", "program": "dft", "known_error": "We have no test on magnets, and in our tests on 54 other crystals with direct gaps over 1.2 eV, it missed the refractive index measured below the gap by 3% on average."}, "notes": ["In a magnet one shift for all transitions is crude, and those within an ion's own shell, which colour many such crystals, are missing.", "The onsets share the error of HSE06's gap. In our one test on a magnet of a 4d or 5d metal HSE06's gap was about 2 eV wider than the measured one, and in 44 magnetic insulators of 3d metals it missed by 0.7 eV on average.", "The remaining notes are on the crystal's structure and ground state.", "r²SCAN can choose the wrong magnetic order, or give one to a crystal that really has none."], "caution": "Some of these results are doubtful; see the notes after them.", "structure": {"cell": {"a": 6.666, "c": 16.382}, "sites": [["Na", "9d", 0.5, 0, 0.5], ["Y", "9e", 0.5, 0, 0], ["Tc", "3a", 0, 0, 0], ["O", "6c", 0, 0, 0.2628], ["O", "18h", 0.1518, 0.8482, 0.0665]], "relaxed_in": "r²SCAN", "starting_structure": "a calculated one from the Alexandria database"}, "values": {"refractive_index_at_long_wavelengths": 1.86, "electronic_permittivity": 3.45, "refractive_index_at_589_nm": 1.89, "refractive_index_at_589_nm_by_polarisation": {"across c": 1.94, "along c": 1.79}, "birefringence_at_long_wavelengths": 0.14, "birefringence_at_589_nm": 0.154, "abbe_number": 33, "onset_of_direct_absorption_at_1_per_μm_eV": 3.77, "onset_above_band_gap_eV": 0.29, "onset_of_direct_absorption_at_10_per_μm_eV": 3.91, "direct_absorption_at_589_nm_per_μm": 0, "efficiency_of_an_ideal_solar_cell_0.5_μm_thick_by_direct_absorption_percent": 0.3}, "ground_state": {"method": "r²SCAN", "program": "dft", "energy_above_hull_meV_per_atom": 59, "magnetic_order": "antiferromagnetic"}, "notes_on_the_results": {"notes": ["Every transition is moved up by 1.37 eV, which makes the least direct gap 3.71 eV, as in HSE06. The band gap in HSE06 is 3.49 eV, and without phonons nothing is absorbed between the two.", "The transition across r²SCAN's least direct gap is forbidden or nearly so: its Kane energy 2|p|²/m is under 0.01 eV. The first transition at that point whose mean Kane energy is 1 eV or more lies 1.98 eV higher.", "Some polarisation reaches 1 per μm at 3.76 eV, and at 3.84 eV all of them do, a spread of 0.09 eV. By axis, it is first reached at 3.77 eV across c and 3.84 eV along c.", "Up to 11 eV, the mean ε₂, smoothed by 0.1 eV, has peaks of 0.56 at 3.9 eV, 2.8 at 5.9 eV, 4.9 at 7.8 eV and 4.1 at 9.3 eV.", "The order of its spins splits polarisations that the given structure makes alike, so the spread of the onsets is unsure, and the birefringence may owe something to that order.", "The remaining notes are on the crystal's structure and ground state.", "Without a U, the gap in r²SCAN of a compound with moments on an open d shell can be several times too narrow."]}, "run_times": {"this_property": ["HSE06 single point with band energies (30 atoms, 18 k-points, bands at 7 k-points, spin-polarised): 2.3 min on 16 vCPUs (Intel Xeon).", "r²SCAN single point with independent-particle optics (30 atoms, 108 k-points, 253 bands, k·p interpolation between the k-points, spin-polarised): 79 s on 16 vCPUs (AMD EPYC).", "r²SCAN single point with independent-particle optics (30 atoms, 108 k-points, 1 k-point for the optics, 83 empty bands, spin-polarised): 63 s on 16 vCPUs (Intel Xeon).", "Together these used 74 vCPU-minutes."]}}